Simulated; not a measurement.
{"property": "core-level binding energies and their shifts (XPS)", "surface": "bare diamond(100), with symmetric dimers (2×1)", "species": "EtSH (ethanethiol), after a reaction on the surface. It is split into C2H5S (bonded to the surface's C) and H (bonded to the surface's C). Within the adsorbate 1 S–H bond opened.", "structure_from": "r²SCAN+rVV10 in our DFT code relaxed it, after a search with a learned potential. That search was for the whole adsorbate and met this product on the way, so other products may lie lower, and the barrier to it wasn't calculated. In that functional it lies at -3.78 eV from the clean slab and the free adsorbate.", "series": ["Core levels of the products of the adsorption of EtSH on the bare (100) faces of group IV, changing the crystal"], "slab": "The slab was cut from the bulk crystal, with 8 atomic layers and a back of H-ended dimers. The lowest 3 layers and their H are held. Here its cell has 130 C, 22 H and S in all, on 1.01 nm², which makes 0.99 of the added species per nm².", "definition": "A binding energy is the energy that takes one electron out of that atom's core shell, with the other electrons relaxed and the nuclei held, as in the main line of an X-ray photoelectron spectrum (XPS). It counts from the clean face's vacuum level, with the substrate's own lines held where they are on the clean face, as spectra are aligned in practice. A measured spectrum counts from the sample's Fermi level, and so lies several eV lower, so it's the distances between the lines here, the substrate's included, that compare with one. A shift is this line less the other, so that a positive one is a higher binding energy. Its initial-state part is the change in the depth of the shell's Kohn–Sham level without a hole, and its final-state part is the rest, which is negative where the hole is better screened. Satellites, multiplets and vibrations are left out.", "method": "Plane-wave PAW DFT in VASP 6.6.1, in r²SCAN, HSE06 and PBEsol, all on that one structure, with a cutoff of 450 eV, real-space projectors, Gaussian smearing of 0.05 eV, a shifted 2×2 mesh, and the Coulomb kernel cut off across the vacuum. The PAW files are C, H and S_GW. Each energy is the difference of two self-consistent total energies, with and without the hole (ΔSCF). The hole is spherical and has no spin, and the rest of the core is frozen. The runs have no spin. The electron leaves the slab. Our own classical correction turns the thin slab, with a hole in every cell, into a thick solid with one hole. It treats the hole as a charge in a layered dielectric (after Komsa and Pasquarello, Phys. Rev. Lett. 110, 095505, 2013), whose permittivity is the slab's own answer to a field in r²SCAN. With a hole the bands' fillings are held, with few or no empty bands, so VASP's warnings of too few bands and of their order are expected. The energy is minimised until a step gains under 3 meV, or for at most 16 steps (twice, if those still gain over 30), in PBEsol from the ground state's orbitals, and then in each other functional from the last one's. That aims at the state which grows out of the ground state, though where the hole pulls an empty level down, electrons can drift into it. HSE06 took one point of that mesh, plus r²SCAN's change from there to the whole mesh. Charges are Bader's, from critic2, and count the hole's own. They're only a rough guide to a shift, since a hole makes its atom's basin swell, and the border between two atoms of one element moves easily. So a species' gain of Bader electrons overstates what the hole draws from the slab, most of all where its atom is bonded to the surface. A bond here is a distance within about 0.4 Å of the sum of two covalent radii.", "scale": "The calculation gives only differences, so each functional is made to match one measured line of each element, which no shift depends on: S 2p3/2 at 170.2 eV in H2S gas (as given by Jolly, 1980); C 1s at 290.84 eV in CH4 gas (as given by Wang and Chong, 2025).", "known_errors": "Our lab check was on bare and ended faces of Si, Ge, diamond and SiC, small organic molecules on Si and Ge, and bare III–V faces. r²SCAN missed 31 measured shifts between two lines of one element in one sample by 0.12 eV on average, or 25% of their mean size (HSE06 by 0.12 eV and PBEsol by 0.14 eV), and by 0.6 at most, and had the right sign in 24 of the 25 of 0.2 eV or more. It missed 6 distances between lines of unlike elements by 0.17 eV on average, or 0.06% (HSE06 by 0.16 eV and PBEsol by 0.24 eV), and by 0.3 at most. In a change of those from one species or surface to another it missed by 0.23 eV, or 25% of the changes' mean size. That met our own marks. It had no case like this one, with such a species on this sort of substrate, so these values' errors may be larger. On the molecules by which we chose the PAW files, r²SCAN's shifts differed on average from those of all-electron PySCF, whose whole core relaxes, by 0.29 eV for S (6%; 6 molecules; 0.05 eV in the final-state part alone) and 0.05 eV for C (1%; 10 molecules; 0.03 eV in the final-state part alone). In tests on a few insulators and semiconductors, a line moved by 0.03 eV on average and 0.16 at most with the holes twice as far apart, at the same coverage (21 holes, in PBEsol); by 0.03 eV on average and 0.10 at most with a thicker slab (9 holes, in PBEsol); by 0.01 eV on average and 0.08 at most with a finer k-mesh (15 holes, in PBEsol); by 0.03 eV on average and 0.13 at most with a cutoff of 600 eV and exact projectors (9 holes, in r²SCAN). No shift of a surface species from a free molecule was checked against measurements, and such a one also has the error of the face's vacuum level. The lines are for this coverage, and include the field of the species in the other cells. In three PBEsol tests outside metals, a quarter of the coverage moved a line by 0.14 to 0.37 eV, or 14 to 27% of the species' change to the vacuum level. A line also depends on its structure: bonds 0.02 Å shorter moved one molecule's Hf 4f by 0.22 eV.", "substrate": {"about": "Its own lines are of a hole on one atom near the clean slab's middle, which is only 3 Å under its outermost atoms, moved by their initial-state shifts to the mean of that element's atoms there.", "binding_energy_eV": {"C 1s": {"r²SCAN": 290.95, "HSE06": 291.0, "PBEsol": 291.06}}, "standard_deviation_of_those_atoms'_levels_in_r²SCAN_eV": {"C": 0.3}, "electronic_permittivity_in_the_slab's_middle_in_r²SCAN": 6.2, "change_of_the_vacuum_level_from_the_clean_face's_in_r²SCAN_eV": -0.6}, "lines": [{"line": "S 2p3/2", "atom": "S1", "which_is": "S in C2H5S, bonded to C, and to C of the surface", "atoms_like_it_with_itself": 1, "bond_lengths_ang": {"C": [1.81], "surface C": [1.82]}, "height_over_the_clean_face's_outermost_heavy_atom_ang": 1.7, "binding_energy_eV": {"r²SCAN": 168.1, "HSE06": 168.1, "PBEsol": 168.17}, "shifts": [{"from": "free EtSH's S bonded to H and C", "eV": {"r²SCAN": -1.07, "HSE06": -1.09, "PBEsol": -1.05}, "initial-state_part_in_r²SCAN_eV": 1.09, "final-state_part_in_r²SCAN_eV": -2.16}], "in_r²SCAN": {"bader_charge_without_and_with_the_hole_e": [0.02, 0.01], "species'_gain_of_bader_electrons_with_the_hole": 0.59, "correction_for_the_hole's_images_already_included_eV": 2.83}}, {"line": "C 1s", "atom": "C2", "which_is": "C in C2H5S, bonded to 2 H, C and S", "atoms_like_it_with_itself": 1, "bond_lengths_ang": {"H": [1.09, 1.09], "C": [1.52], "S": [1.81]}, "height_over_the_clean_face's_outermost_heavy_atom_ang": 2.4, "binding_energy_eV": {"r²SCAN": 290.54, "HSE06": 290.55, "PBEsol": 290.57}, "shifts": [{"from": "the substrate's own line", "eV": {"r²SCAN": -0.41, "HSE06": -0.45, "PBEsol": -0.5}, "initial-state_part_in_r²SCAN_eV": -0.97, "final-state_part_in_r²SCAN_eV": 0.56}, {"from": "free EtSH's C bonded to 2 H, C and S", "eV": {"r²SCAN": -1.0, "HSE06": -1.0, "PBEsol": -1.02}, "initial-state_part_in_r²SCAN_eV": 0.72, "final-state_part_in_r²SCAN_eV": -1.72}], "in_r²SCAN": {"bader_charge_without_and_with_the_hole_e": [-0.07, -1.07], "species'_gain_of_bader_electrons_with_the_hole": 0.27, "correction_for_the_hole's_images_already_included_eV": 2.99}}, {"line": "C 1s", "atom": "C3", "which_is": "C in C2H5S, bonded to 3 H and C", "atoms_like_it_with_itself": 1, "bond_lengths_ang": {"H": [1.09, 1.09, 1.09], "C": [1.52]}, "height_over_the_clean_face's_outermost_heavy_atom_ang": 3.6, "binding_energy_eV": {"r²SCAN": 290.34, "HSE06": 290.33, "PBEsol": 290.34}, "shifts": [{"from": "the substrate's own line", "eV": {"r²SCAN": -0.61, "HSE06": -0.67, "PBEsol": -0.72}, "initial-state_part_in_r²SCAN_eV": -1.94, "final-state_part_in_r²SCAN_eV": 1.33}, {"from": "free EtSH's C bonded to 3 H and C", "eV": {"r²SCAN": -0.56, "HSE06": -0.58, "PBEsol": -0.58}, "initial-state_part_in_r²SCAN_eV": 0.73, "final-state_part_in_r²SCAN_eV": -1.29}], "in_r²SCAN": {"bader_charge_without_and_with_the_hole_e": [0.08, -1.09], "species'_gain_of_bader_electrons_with_the_hole": 0.23, "correction_for_the_hole's_images_already_included_eV": 3.27}}, {"line": "C 1s", "atom": "C4", "which_is": "surface C bonded to 3 C, and to S of the species", "atoms_like_it_with_itself": 1, "bond_lengths_ang": {"C": [1.53, 1.54, 1.63], "species S": [1.82]}, "height_over_the_clean_face's_outermost_heavy_atom_ang": 0.1, "binding_energy_eV": {"r²SCAN": 291.05, "HSE06": 291.13, "PBEsol": 291.16}, "shifts": [{"from": "the substrate's own line", "eV": {"r²SCAN": 0.1, "HSE06": 0.13, "PBEsol": 0.1}, "initial-state_part_in_r²SCAN_eV": 0.28, "final-state_part_in_r²SCAN_eV": -0.18}], "in_r²SCAN": {"bader_charge_without_and_with_the_hole_e": [-0.07, -0.94], "correction_for_the_hole's_images_already_included_eV": 2.62}}, {"line": "C 1s", "atom": "C5", "which_is": "surface C bonded to H and 3 C", "atoms_like_it_with_itself": 1, "bond_lengths_ang": {"H": [1.09], "C": [1.53, 1.53, 1.63]}, "height_over_the_clean_face's_outermost_heavy_atom_ang": 0.1, "binding_energy_eV": {"r²SCAN": 290.45, "HSE06": 290.52, "PBEsol": 290.53}, "shifts": [{"from": "the substrate's own line", "eV": {"r²SCAN": -0.5, "HSE06": -0.48, "PBEsol": -0.53}, "initial-state_part_in_r²SCAN_eV": -0.6, "final-state_part_in_r²SCAN_eV": 0.1}], "in_r²SCAN": {"bader_charge_without_and_with_the_hole_e": [0.01, -0.94], "correction_for_the_hole's_images_already_included_eV": 2.57}}], "agreement_of_the_functionals": {"shifts_whose_sign_they_agree_on": 6, "shifts_whose_sign_they_disagree_on": 0, "other_shifts_within_0.1_eV_of_zero_in_one_or_more": 1, "their_mean_span": "0.05 eV, or 9% of the shifts' mean size"}, "clean_face's_top_atoms'_binding_energies_in_r²SCAN_eV": ["C bonded to 3 C, 0.0 Å deep: 289.79", "C bonded to 4 C, 0.7 Å deep: 290.90", "C bonded to 4 C, 1.7 Å deep: 290.50", "C bonded to 4 C, 1.5 Å deep: 291.21"], "structure": {"about": "In Å, with z along the outward normal. The atoms with lines are numbered, and the rest of the species and the slab's nearest atoms follow.", "cell_ang": [[10.062, 0.0, 0.0], [0.0, 10.062, 0.0], [0.0, 0.0, 22.0]], "atoms": ["S1 0.00 0.00 0.00", "C2 -1.65 0.31 0.69", "C3 -1.47 1.26 1.86", "C4 -0.22 -0.85 -1.59", "C5 -0.23 -2.48 -1.62", "H -2.44 1.47 2.31", "H -0.82 0.84 2.62", "H -1.04 2.21 1.52", "H -2.12 -0.63 0.99", "H -2.28 0.78 -0.08", "H -0.22 -2.91 -0.62", "C -1.46 -2.83 -2.44", "C -1.47 -0.49 -2.42", "C 1.01 -2.83 -2.44", "C 1.02 -0.50 -2.43", "C -1.45 -1.64 -3.46", "C 1.00 -1.64 -3.47", "C -2.73 -0.99 -1.77", "C 2.28 -0.98 -1.75", "C 2.28 -2.36 -1.77", "C -2.73 -2.36 -1.77", "C -2.74 2.68 -1.75", "C 1.03 0.84 -3.23", "C -1.48 0.84 -3.23", "C -1.48 -4.19 -3.23", "C 1.03 -4.19 -3.23", "C -0.22 -1.64 -4.33", "C -1.48 2.21 -2.44", "C -0.23 -4.19 -4.17", "C -0.23 0.84 -4.17", "C -4.00 -0.50 -2.42", "C -0.22 2.68 -1.77", "C -4.00 2.20 -2.44", "C -1.48 -5.52 -2.41"]}, "run_times": ["the ground state of a slab in VASP, in PBEsol and then r²SCAN, with its answer to a field (153 atoms): 531 s on 16 vCPUs (AMD EPYC).", "the ground state of a slab in VASP, in PBEsol and then r²SCAN and then HSE06 (153 atoms): 864 s on 16 vCPUs (AMD EPYC).", "a core hole of a slab in VASP, in PBEsol and then r²SCAN, 5 runs (153 atoms): 244 to 281 s each on 16 vCPUs (Intel Xeon).", "a core hole of a slab in VASP, in PBEsol and then r²SCAN and then HSE06, 5 runs (153 atoms): 431 to 995 s each on 16 vCPUs (AMD EPYC, Intel Xeon)."]}